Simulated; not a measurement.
{"formula": "B", "space_group": "R-3m", "property": "core-level shift in X-ray photoemission", "of": {"line": "B 1s", "reference": "ZrB₂, in space group 191"}, "method": {"name": "r²SCAN without spin–orbit coupling, with a core electron taken out of one atom in a supercell of 96 atoms, and the valence electrons relaxed (ΔSCF). Our own script subtracts the reference crystal's result", "program": "VASP 6.6.1, with our DFT code and pydefect 0.10.1 for a charged supercell's images", "known_error": "In our tests on 31 lines of mostly covalent crystals with a gap and no oxygen or halogen, it missed the measured shifts by 0.3 eV on average, usually too high, and by about 0.9 in diamond, AlN and ZnS, while in ionic oxides most shifts were about 1 eV too high."}, "notes": ["The hole leaves the supercell charged. The screening part includes a correction of +0.26 eV for its periodic images, with the electrons' permittivity of 7.4 to 9.9 that our DFT code gives in r²SCAN.", "Counted from the valence band's top, as the known error's measurements of such crystals are too, a shift tells as much of that top as of the atom's charge. Counted from the Fermi level, as most spectra are, the line would lie higher by up to that top's real distance from the conduction band. The top is r²SCAN's, whose error differs between kinds of state, so a small shift between two crystals with unlike tops may be the functional's.", "The sites of B are numbered as the structure lists them, and a value without a site is the mean over its atoms.", "A positive shift is a higher binding energy than the reference's. The initial-state part is from the level's depth in the ground state, and the screening part is positive where the hole is screened less well than in the reference. Satellites, vibrations and surfaces are left out.", "The level's depth is from the crystal's own cell, and the screening part from two runs of the supercell with the same settings, with the hole and without. There the hole's atom is a species of its own, and the others may have softer PAW files.", "The reference was calculated at its measured structure.", "The remaining notes are on the crystal's structure and ground state.", "The gap in r²SCAN is typically 20 to 30% too narrow, by our tests."], "caution": "The crystal's structure or ground state is in some doubt; see the notes after the results.", "values": {"binding_energy_from_the_valence_band_top_eV": 187.76, "binding_energy_shift_eV": -0.14, "initial_state_part_eV": -0.72, "screening_part_eV": 0.58, "binding_energy_from_the_valence_band_top_by_site_eV": {"B1": 186.97, "B2": 188.55}, "binding_energy_shift_by_site_eV": {"B1": -0.93, "B2": 0.65}, "initial_state_part_by_site_eV": {"B1": -1.63, "B2": 0.19}, "screening_part_by_site_eV": {"B1": 0.7, "B2": 0.46}, "counted_from": "the valence band's top", "reference_counted_from": "the Fermi level"}, "structure": {"cell": {"a": 4.899, "c": 12.514}, "sites": [["B", "18h", 0.1185, 0.8815, 0.3914], ["B", "18h", 0.1371, 0.8629, 0.1424]], "relaxed_in": "r²SCAN", "starting_structure": "a measured one from the Crystallography Open Database"}, "ground_state": {"method": "r²SCAN", "program": "our DFT code", "energy_above_hull_meV_per_atom": 0, "magnetic_order": "none"}, "notes_on_the_results": {"notes": ["The remaining notes are on the crystal's structure and ground state.", "Learned potentials relaxed some other structures of this formula and put them higher, and DFT didn't calculate them, so one may still be lower."]}, "run_times": {"this_property": ["Our DFT code, r²SCAN DFPT permittivity and Born charges with their ground state (12 atoms, 6×6×6 k-mesh, 6×6×6 k-mesh for the density and further k-points of its own for the field's response): 7 s on 16 vCPUs (AMD EPYC).", "pydefect, image-charge correction: 2 s on 4 vCPUs (Intel Xeon).", "Its runs, timed or not, include those on its reference."]}}